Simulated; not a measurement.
{"film": "amorphous In–Ga–Zn oxide (In:Ga:Zn = 1:1:4)", "defect": "one added H", "method": "Plane-wave PAW DFT in VASP 6.6.1, with the potentials In_d, Ga_d_GW, Zn, O and H, at 450 eV, in a periodic amorphous cell of about 72 metal atoms, made self-consistent at the one k-point (¼, ¼, ¼). Each run begins with a rough one in PBEsol, which in a charged cell gives a BRMIX warning, as it starts from neutral atoms. Every run is a single point at a structure that r²SCAN relaxed in our DFT code, in a cell that a learned potential had quenched. A defect's structure is a minimum from a search about one site. It needn't be the lowest there, nor its charge the stable one. The cell has one defect for about 100 O, and a uniform background cancels any charge. Its O are matched to the perfect film's by the least movement, which also names any vacant site, and a distance from the defect is from the nearest of that site and its H. r²SCAN and LAK are meta-GGAs, and HSE06 is a screened hybrid. A quadrupole coupling, as NMR sees it, is C_Q = eQV_zz/h, where V_zz is the largest principal value in size of the electric field gradient at the nucleus, with the atoms at rest and no spin. η is that tensor's asymmetry, from 0 to 1, and near 1 the sign of C_Q means little. Q is 2.85783 for ²H, −25.58 for ¹⁷O, 772 for ¹¹⁵In, 107 for ⁷¹Ga and 122 for ⁶⁷Zn, in mb (Pyykkö, Mol. Phys. 116, 1328, 2018), the last good to 8%. The cores are frozen, so their polarisation is left out. The atoms described are any H, any hydroxyl's O, the nearest metal to any H on metal and, where electrons are trapped, the nearby metal or pair of metals whose spheres gain most s electrons in r²SCAN. Beside an H, those must also match the metals that hold the electrons in our DFT code. If that leaves no O or no metal, the most changed one is added, which is that within 4 Å whose 1s level the defect moves most, up or down. In, Ga and Zn count as bonded to O within 2.65, 2.35 and 2.5 Å, and to H within 2.45, 2.2 and 2.25, and H to O within 1.3.", "film's_making": "The film is modelled by 6 cubic, periodic and stoichiometric cells of 156 atoms, with no surface and no hydrogen of their own. A learned potential cooled each from a melt, at 10 K/ps from 1,900 to 700 K, at no pressure. 2 more of this film's cells were dropped for beginning to crystallise. r²SCAN relaxed the cells to zero pressure, though a cube keeps a shear stress of about 1 GPa, and aged them: it put a vacancy (neutral, and +2) or a proton at each O, or a hydride beside each metal atom, relaxed, undid that and relaxed again, and kept any form that was over 0.04 eV lower with no O–O or metal–metal bond. A wider search can still find lower ones. A sputtered or ALD film isn't made so, and its structure may differ.", "known_errors": "Against PySCF's r²SCAN with all electrons in 11 small molecules, the gradients at In, Ga and Zn were on average 10 to 12% too small with the usual potentials, and 2 to 4% with semicore ones, which free the next s and p shells. With either they were about 4% too small at O, and 3% too large at H. In four cells of amorphous InGaZnO₄, semicore potentials raised In's by 10%, Ga's by 9% and Zn's by 4%. No value here is corrected for that. In five defects' cells with the usual potentials, a cutoff of 600 eV or four k-points moved an element's in r²SCAN by under 1% on average. No larger cell was tried, and no second code has repeated a film.", "lab_check": "Against seven measured couplings of Zn, Ga and O in crystalline oxides and hydroxides, r²SCAN's median miss was 20%, which misses our bar of 15%, LAK's 20% and HSE06's 18%. r²SCAN's were 20 to 26% too small at three Ga, 43% at the one Zn, and up to 17% too large at three O. With semicore potentials, which we tried afterwards, its median miss was 18%. We found none at In or H, or in a film.", "series": "Quadrupole couplings: added H atoms in amorphous In–Ga–Zn oxide (In:Ga:Zn = 1:1:4)", "cell": {"name": "cell 6, site 94", "atoms_with_no_defect": "In12 Ga12 Zn48 O84", "side_Å": 12.51, "film's_density_g/cm³": 5.7}, "charge": "+1", "hydrogen_is": "a hydroxyl", "atoms_within_4_Å_of_the_defect_or_described_below,_by_their_numbers_in_this_cell,_xyz_in_Å": "H 156: 0.00 0.00 0.00; O 94: 0.74 -0.02 -0.65; O 138: -1.04 -0.82 1.15; Zn 57: -0.36 -2.30 -0.03; O 154: -0.54 2.24 0.56; Ga 19: 0.41 0.94 -2.21; Zn 58: 1.06 1.69 1.57; Ga 17: 2.45 -0.78 -0.12; O 146: -1.42 1.02 -2.16; O 149: 2.62 1.18 0.56; O 96: -1.00 -2.05 -1.89; O 142: 1.61 -2.56 -0.29; Zn 36: -0.54 -0.26 3.01; Zn 50: -2.43 -0.72 -1.80; Ga 18: -2.25 2.11 1.09; Ga 22: -2.88 -0.92 1.31; O 104: 1.23 0.52 3.15; O 97: 1.11 -0.19 -3.47; O 120: 3.14 -1.36 1.55; O 119: 1.49 2.40 -2.51; Zn 37: 2.56 2.67 -0.86; O 123: -3.47 0.81 1.48; O 131: -3.71 -1.17 -0.32; Zn 65: 0.11 -1.89 -3.50", "about_this_form": ["The film doesn't go back once this defect is undone, so its changes include a lasting rearrangement."], "nuclei": [{"nucleus": "²H of atom 156", "is": "a hydroxyl's H", "neighbours_(and_how_many_O_each_metal_has)": "nearest O at 0.990 and 1.75 Å; its O has Ga at 1.87 Å (4 O), Ga at 1.94 Å (5 O)", "C_Q_MHz": {"r²SCAN": 0.214, "LAK": 0.212, "HSE06": 0.215}, "η": {"r²SCAN": 0.08, "LAK": 0.08, "HSE06": 0.08}}, {"nucleus": "¹⁷O of atom 94", "is": "a hydroxyl's O", "neighbours_(and_how_many_O_each_metal_has)": "Ga at 1.87 Å (4 O), Ga at 1.94 Å (5 O); H at 0.990 Å", "from_the_defect_Å": 0.99, "in_the_perfect_film": "Ga at 1.84 Å (4 O), Ga at 1.88 Å (5 O), Zn at 2.02 Å (5 O), Zn at 2.25 Å (5 O)", "moved_from_there_Å": 0.12, "in_the_perfect_film_in_r²SCAN": {"C_Q_MHz": -3.85, "η": 0.67}, "C_Q_MHz": {"r²SCAN": 7.39, "LAK": 7.35, "HSE06": 7.51}, "η": {"r²SCAN": 0.59, "LAK": 0.67, "HSE06": 0.58}}, {"nucleus": "⁷¹Ga of atom 17", "is": "the most changed metal within 4 Å", "neighbours": "O at 1.89, 1.90, 1.94, 1.98 and 2.08 Å; nearest metal Zn at 3.20 Å", "from_the_defect_Å": 2.57, "in_the_perfect_film": "O at 1.87, 1.88, 1.91, 1.98 and 2.15 Å; nearest metal Zn at 2.86 Å", "moved_from_there_Å": 0.1, "in_the_perfect_film_in_r²SCAN": {"C_Q_MHz": 11.6, "η": 0.36}, "C_Q_MHz": {"r²SCAN": -7.6, "LAK": -7.7, "HSE06": -8.0}, "η": {"r²SCAN": 0.93, "LAK": 0.91, "HSE06": 0.9}}], "other_atoms_within_4_Å": {"columns": "the atom (and its neighbours), its distance from the defect in Å, C_Q in MHz in the perfect film in r²SCAN, the same here in r²SCAN, LAK and HSE06, and η here in r²SCAN", "rows": ["O 138 (GaZn2, was GaZn3) 1.75 4.26 3.80 3.60 3.94 0.21", "Zn 57 (4 O, was 5 O) 2.33 -11.4 -9.8 -10.0 -10.0 0.95", "O 154 (GaZn2) 2.37 4.80 -4.14 -3.95 -4.29 0.96", "Ga 19 (4 O) 2.44 9.9 -13.7 -13.8 -14.3 0.84", "Zn 58 (4 O, was 5 O) 2.54 21.1 19.0 19.4 19.3 0.73", "O 146 (Ga2Zn) 2.78 5.77 5.82 5.39 6.03 0.13", "O 149 (InGaZn2) 2.93 2.25 1.91 1.86 2.00 0.35", "O 96 (Zn4) 2.96 -2.02 2.23 2.14 2.27 0.73", "O 142 (InGaZn2) 3.04 1.65 1.92 1.84 1.97 0.89", "Zn 36 (4 O) 3.07 -16.6 -11.0 -11.2 -11.5 0.43", "Zn 50 (4 O) 3.11 -5.8 6.3 6.5 6.4 0.94", "Ga 18 (4 O) 3.27 -28.9 -29.0 -29.0 -30.4 0.48", "Ga 22 (4 O) 3.29 14.7 11.4 11.4 12.0 0.74", "O 104 (InGaZn2) 3.42 -3.30 -3.42 -3.24 -3.60 0.20", "O 97 (GaZn3) 3.65 -1.85 -2.13 -2.09 -2.21 0.62", "O 120 (Ga2Zn2, was Ga2Zn) 3.76 4.49 4.34 4.14 4.48 0.65", "O 119 (InGaZn2) 3.78 3.01 3.59 3.49 3.68 0.63", "Zn 37 (4 O) 3.79 -18.7 -19.9 -20.3 -20.8 0.78", "O 123 (InGa2) 3.86 4.27 4.61 4.31 4.82 0.22", "O 131 (GaZn3) 3.91 2.90 2.86 2.74 2.90 0.24", "Zn 65 (4 O) 3.98 14.2 14.2 14.6 14.5 0.48"]}, "run_times": ["r²SCAN ground state, with core levels and field gradients, in VASP, 2 runs (156 to 157 atoms): 647 to 728 s each on 16 vCPUs (AMD EPYC, Intel Xeon).", "LAK ground state, with core levels and field gradients, in VASP (157 atoms): 781 s on 16 vCPUs (AMD EPYC).", "HSE06 ground state, with core levels and field gradients, in VASP (157 atoms): 2,045 s on 16 vCPUs (Intel Xeon)."]}